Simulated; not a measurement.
{"material": "Au on Cd₂SeTe(110)", "family": "semiconductors under one contact", "design": {"semiconductor": "Cd2SeTe", "face": "(110)", "contact": "Au"}, "name": "Au on Cd₂SeTe(110)", "semiconductor": "Cd2SeTe", "semiconductor_face": "(110)", "contact": "Au", "contact_structure": "fcc", "contact_space_group": "Fm-3m", "spin": "none, so any magnetic order is left out", "terminating_element": null, "segregated_element": null, "method": "Periodic cells of alternating semiconductor and contact, each with two interfaces and its own orientation of the contact, which takes the strain. The learned potential PET-MAD chose each cell's endings and arrangement. Our DFT code then relaxed all but the semiconductor's middle in r²SCAN (PAW, 480 eV). A barrier joins r²SCAN's Fermi level to the bulk's HSE06 band edges through the electrostatic potential in that middle, with spin–orbit coupling in the valence edge. It and the interface energy are means of the cell's two interfaces. The interface energy is against the bulk semiconductor and the strained contact, whose strain energy is the learned potential's, at the chemical potentials given, which are in the middle of any range that is left free, and against the pure element for any added atoms. That with no reservoir has each cell at the potentials that favour it least, of those that the two crystals allow with the difference between the two mixed elements held as given. A relaxation has settled once its forces are under 0.12 eV/Å and the next step promises under 0.03 eV, or once they are under 0.35 eV/Å and two steps have gained under 0.03 eV.", "check_against_measurements": {"summary": "The calculated electron barriers were compared with 84 published values, for cleanly laid metals and a few silicides on 16 semiconductors, and their difference between two semiconductors under one contact was 0.42 eV off (root mean square), or 0.38 eV without two partly finished cases. Diamond, SiC, GaN and ZnO were then set aside, as their barriers had been 0.6 to 1.2 eV off in separate checks of changing the contact, and on the other eleven it was 0.30 eV off, against 0.58 eV for predicting none, with barriers that were 0.16 eV too low on average, and nearly 0.4 eV on ZnS, ZnTe and CdTe. The difference between two contacts on one III–V crystal was worse than predicting none, and so was that between two nitrides or other such compounds on Si or Ge. On Ge, counting a later comparison, six of the seven contacts that were calculated under 0.35 eV measure 0.49 to 0.60. The ordered alloys, InAs, GaSb, AlSb, AlP, BP, BAs, BeTe, CdSe, the polar faces of CdS, compound contacts on any of these but Si and Ge, hole barriers, interface energies and the effect of changing the face are unchecked.", "properties": {"electron barrier": {"bar": "missed, with an error in a change of 0.42 eV, against a bar of 0.40 and 1.50 for predicting no change, once two partly finished cases are counted", "least_change_taken_as_resolved": "0.45 eV"}}, "failed": {"a barrier's change between two contacts on one III–V crystal": "an error in a change of 0.22 eV, against a bar of 0.40 and 0.17 for predicting no change", "a barrier's change between two nitrides or other such compounds on Si or Ge": "an error in a change of 0.36 eV, against a bar of 0.40 and 0.26 for predicting no change"}}, "notes": ["every interface is clean and at 0 K; the search lets the outer 3 to 4 Å of each crystal mix, which for a reactive metal can take up most or all of the contact, as that may be only 11 Å thick", "the search is short and can miss the lowest arrangement, and the barriers have no image lowering or band bending", "the k-mesh is shifted to leave out the zone's centre, so states at a band's very edge aren't sampled; a negative barrier means that the Fermi level lies in the band, and its size is rough", "VASP supplied the band edges' small steps from the k-mesh to the true extrema, and the spin–orbit shift", "the two mixed elements' chemical potentials differ as the energies of formation of CdSe and CdTe do, or as nearly as the contact allows", "Cd₂SeTe is an ordered crystal, which stands for the alloy with equal parts", "a parent compound's calculated gap is 0.2 to 0.4 eV too narrow, so this crystal's is probably narrower than the real alloy's"], "caution": "Some of these results are doubtful; see the notes after them.", "electron_barrier_eV": 0.1, "hole_barrier_eV": 1.0, "hse06_band_gap_eV": 1.1, "interface_energy_J_per_m2": 0.66, "interface_energy_with_no_reservoir_J_per_m2": 0.71, "values_are": "means over the cells", "cells_without_a_result": 0, "barrier_standard_error_eV": 0.07, "barrier_standard_error_is": "from the 0.14 eV by which such a contact's cells usually scatter", "chemical_potentials_against_the_elements_eV": {"Cd": -0.55, "Se": -0.95, "Te": -0.55, "Au": 0.0}, "cells": [{"contact_face": "(111)", "contact_strains_percent": [2.9, 0.2], "area_angstrom2": 113.9, "formula": "Au89Cd53Se24Te28", "electron_barrier_eV": 0.04, "hole_barrier_eV": 1.05, "interface_energy_J_per_m2": 0.69, "k_mesh": [4, 2, 1], "largest_force_eV_per_angstrom": 0.04, "relaxation_settled": true, "thickest_mixed_layer_angstrom": 0.0, "contact_atoms": 89, "contact_atoms_over_3.6_angstrom_from_the_semiconductors": 58, "structure_from_the_learned_potential": {"lattice_angstrom": [[-9.002, 0.0, 0.0], [-4.501, -12.648, 0.0], [-2.186, 3.849, 43.731]], "species": ["Au", "Au", "Au", "Au", "Au", "Au", "Au", "Au", "Au", "Au", "Au", "Au", "Au", "Au", "Au", "Au", "Au", "Au", "Au", "Au", "Au", "Au", "Au", "Au", "Au", "Au", "Au", "Cd", "Au", "Au", "Te", "Cd", "Cd", "Cd", "Te", "Te", "Cd", "Te", "Cd", "Cd", "Se", "Se", "Se", "Se", "Cd", "Cd", "Te", "Te", "Te", "Te", "Cd", "Cd", "Cd", "Cd", "Se", "Cd", "Se", "Cd", "Se", "Cd", "Se", "Cd", "Cd", "Te", "Cd", "Te", "Cd", "Te", "Cd", "Te", "Se", "Cd", "Se", "Cd", "Se", "Cd", "Se", "Cd", "Cd", "Te", "Cd", "Te", "Cd", "Te", "Cd", "Te", "Se", "Cd", "Se", "Cd", "Se", "Cd", "Se", "Cd", "Cd", "Te", "Cd", "Te", "Cd", "Te", "Cd", "Te", "Se", "Cd", "Se", "Cd", "Se", "Cd", "Se", "Cd", "Cd", "Cd", "Cd", "Cd", "Te", "Te", "Te", "Te", "Se", "Se", "Cd", "Cd", "Se", "Cd", "Cd", "Se", "Cd", "Te", "Te", "Te", "Te", "Cd", "Cd", "Cd", "Au", "Au", "Au", "Au", "Au", "Au", "Au", "Au", "Au", "Au", "Au", "Au", "Au", "Au", "Au", "Au", "Au", "Au", "Au", "Au", "Au", "Au", "Au", "Au", "Au", "Au", "Au", "Au", "Au", "Au", "Au", "Au", "Au", "Au", "Au", "Au", "Au", "Au", "Au", "Au", "Au", "Au", "Au", "Au", "Au", "Au", "Au", "Au", "Au", "Au", "Au", "Au", "Au", "Au", "Au", "Au", "Au", "Au", "Au", "Au"], "cartesian_positions_angstrom": [[-6.849, -5.302, -18.4], [-8.345, -7.868, -18.392], [-5.355, -7.862, -18.38], [-2.35, -2.752, -18.331], [-3.845, -0.234, -18.318], [-9.878, -5.292, -18.342], [-0.862, -0.236, -18.305], [-6.856, -0.234, -18.286], [-3.821, -5.288, -18.335], [-11.349, -7.847, -18.32], [-6.849, -10.356, -18.316], [-9.856, -10.344, -18.288], [-5.358, -2.807, -18.281], [-8.35, -2.811, -18.267], [-3.844, -10.352, -18.271], [-8.329, -6.182, -16.124], [-5.368, -6.17, -16.112], [-5.388, -1.121, -15.972], [-8.355, -1.132, -15.956], [-8.417, -11.211, -15.982], [-11.346, -10.994, -15.956], [-5.278, -11.213, -15.965], [-2.344, -6.288, -15.978], [-9.862, -3.552, -15.933], [-3.858, -3.533, -15.934], [-6.858, -3.608, -15.893], [-2.368, -1.055, -15.864], [-6.846, -8.693, -15.86], [-3.942, -8.617, -15.82], [-9.736, -8.617, -15.804], [-2.295, -4.437, -13.612], [-4.302, -6.669, -13.618], [-9.289, -6.663, -13.59], [-4.306, -0.352, -13.571], [-6.796, -4.942, -13.503], [-6.763, -10.877, -13.492], [-0.123, -0.237, -13.482], [-11.203, -11.312, -13.295], [-6.74, -3.067, -11.356], [-11.258, -9.383, -11.23], [-4.442, -7.848, -11.243], [-9.067, -7.856, -11.231], [-4.489, -1.604, -11.23], [-9.002, -1.608, -11.213], [-6.75, -9.19, -11.197], [-2.245, -3.012, -11.128], [-6.749, -4.717, -9.049], [-6.746, -11.04, -9.061], [-11.251, -11.068, -8.984], [-2.247, -4.753, -8.963], [-4.495, -0.089, -8.994], [-8.997, -0.095, -8.981], [-8.987, -6.403, -8.95], [-4.509, -6.401, -8.953], [-8.994, -7.916, -6.746], [-11.253, -9.372, -6.735], [-4.511, -7.914, -6.748], [-6.751, -9.409, -6.76], [-4.505, -1.574, -6.757], [-6.75, -3.066, -6.756], [-9.001, -1.58, -6.75], [-2.255, -3.032, -6.724], [-9.002, -6.435, -4.5], [-11.252, -11.068, -4.5], [-4.501, -6.435, -4.5], [-6.751, -11.068, -4.5], [-4.501, -0.111, -4.5], [-6.751, -4.744, -4.5], [-9.002, -0.111, -4.5], [-2.25, -4.744, -4.5], [-9.002, -7.905, -2.25], [-11.252, -9.375, -2.25], [-4.501, -7.905, -2.25], [-6.751, -9.375, -2.25], [-4.501, -1.581, -2.25], [-6.751, -3.051, -2.25], [-9.002, -1.581, -2.25], [-2.25, -3.051, -2.25], [-9.002, -6.435, 0.0], [-11.252, -11.068, 0.0], [-4.501, -6.435, 0.0], [-6.751, -11.068, 0.0], [-4.501, -0.111, 0.0], [-6.751, -4.744, 0.0], [-9.002, -0.111, 0.0], [-2.25, -4.744, 0.0], [-9.002, -7.905, 2.25], [-11.252, -9.375, 2.25], [-4.501, -7.905, 2.25], [-6.751, -9.375, 2.25], [-4.501, -1.581, 2.25], [-6.751, -3.051, 2.25], [-9.002, -1.581, 2.25], [-2.25, -3.051, 2.25], [-9.002, -6.435, 4.5], [-11.252, -11.068, 4.5], [-4.501, -6.435, 4.5], [-6.751, -11.068, 4.5], [-4.501, -0.111, 4.5], [-6.751, -4.744, 4.5], [-9.002, -0.111, 4.5], [-2.25, -4.744, 4.5], [-9.002, -7.929, 6.742], [-11.26, -9.394, 6.755], [-4.503, -7.912, 6.749], [-6.745, -9.395, 6.755], [-4.504, -1.609, 6.719], [-6.771, -3.062, 6.753], [-9.003, -1.562, 6.769], [-2.234, -3.057, 6.748], [-4.498, -0.107, 8.917], [-4.499, -6.411, 8.973], [-8.999, -0.052, 9.0], [-8.996, -6.457, 8.97], [-2.232, -4.768, 8.992], [-6.764, -4.762, 9.005], [-11.226, -11.047, 9.035], [-6.772, -11.046, 9.038], [-4.491, -1.703, 11.072], [-4.499, -7.932, 11.21], [-2.185, -3.061, 11.211], [-6.8, -3.05, 11.226], [-8.999, -1.567, 11.245], [-6.8, -9.283, 11.245], [-11.206, -9.297, 11.254], [-9.007, -7.793, 11.325], [-4.466, -0.219, 13.214], [-11.236, -11.157, 13.39], [-6.734, -11.115, 13.405], [-2.45, -4.693, 13.528], [-6.585, -4.702, 13.536], [-9.023, -6.373, 13.617], [-9.002, -0.332, 13.619], [-4.515, -6.917, 13.647], [-3.015, -3.181, 15.85], [-6.049, -3.18, 15.857], [-9.03, -8.22, 15.866], [-5.987, -8.214, 15.884], [-3.092, -8.216, 15.882], [-4.528, -0.747, 15.916], [-1.521, -0.722, 15.964], [-10.557, -10.67, 15.96], [-7.523, -10.678, 15.96], [-7.54, -0.721, 15.979], [-4.537, -10.763, 16.018], [-9.031, -3.143, 16.038], [-7.571, -5.749, 16.069], [-10.501, -5.754, 16.062], [-4.537, -5.736, 16.15], [-9.034, -11.588, 18.232], [-3.032, -1.515, 18.272], [-6.028, -1.513, 18.273], [-10.538, -9.082, 18.293], [-7.532, -9.083, 18.298], [-4.531, -3.992, 18.315], [-12.021, -11.614, 18.326], [-6.05, -11.618, 18.329], [-4.535, -9.091, 18.359], [-1.547, -4.018, 18.36], [-7.518, -4.016, 18.363], [-9.036, -6.557, 18.366], [-3.015, -6.578, 18.406], [-6.055, -6.579, 18.411], [-9.034, -1.48, 18.397], [-7.516, -2.314, 20.69], [-1.55, -2.316, 20.69], [-9.034, -4.856, 20.709], [-4.534, -2.311, 20.66], [-3.045, -4.851, 20.71], [-10.527, -7.41, 20.7], [-6.024, -4.85, 20.711], [-4.535, -7.399, 20.72], [-12.031, -9.927, 20.708], [-7.545, -7.409, 20.704], [-6.041, -9.927, 20.709], [-4.534, -12.426, 20.695], [-9.036, -9.932, 20.683], [-7.554, -12.438, 20.644], [-10.518, -12.437, 20.641], [-9.034, -3.151, 23.005], [-3.047, -3.142, 23.031], [-10.545, -5.706, 23.046], [-6.025, -3.142, 23.036], [-4.538, -5.69, 23.084], [-3.042, -8.224, 23.063], [-7.524, -5.704, 23.055], [-6.033, -8.224, 23.068], [-4.539, -10.757, 23.098], [-9.035, -8.231, 23.045], [-7.525, -10.745, 23.072], [-1.549, -0.612, 23.026], [-10.547, -10.744, 23.068], [-4.537, -0.61, 23.022], [-7.521, -0.612, 23.026]]}, "structure_relaxed_in_r2scan": {"lattice_angstrom": [[-9.002, 0.0, 0.0], [-4.501, -12.648, 0.0], [-2.177, 3.922, 43.695]], "species": ["Au", "Au", "Au", "Au", "Au", "Au", "Au", "Au", "Au", "Au", "Au", "Au", "Au", "Au", "Au", "Au", "Au", "Au", "Au", "Au", "Au", "Au", "Au", "Au", "Au", "Au", "Au", "Cd", "Au", "Au", "Te", "Cd", "Cd", "Cd", "Te", "Te", "Cd", "Te", "Cd", "Cd", "Se", "Se", "Se", "Se", "Cd", "Cd", "Te", "Te", "Te", "Te", "Cd", "Cd", "Cd", "Cd", "Se", "Cd", "Se", "Cd", "Se", "Cd", "Se", "Cd", "Cd", "Te", "Cd", "Te", "Cd", "Te", "Cd", "Te", "Se", "Cd", "Se", "Cd", "Se", "Cd", "Se", "Cd", "Cd", "Te", "Cd", "Te", "Cd", "Te", "Cd", "Te", "Se", "Cd", "Se", "Cd", "Se", "Cd", "Se", "Cd", "Cd", "Te", "Cd", "Te", "Cd", "Te", "Cd", "Te", "Se", "Cd", "Se", "Cd", "Se", "Cd", "Se", "Cd", "Cd", "Cd", "Cd", "Cd", "Te", "Te", "Te", "Te", "Se", "Se", "Cd", "Cd", "Se", "Cd", "Cd", "Se", "Cd", "Te", "Te", "Te", "Te", "Cd", "Cd", "Cd", "Au", "Au", "Au", "Au", "Au", "Au", "Au", "Au", "Au", "Au", "Au", "Au", "Au", "Au", "Au", "Au", "Au", "Au", "Au", "Au", "Au", "Au", "Au", "Au", "Au", "Au", "Au", "Au", "Au", "Au", "Au", "Au", "Au", "Au", "Au", "Au", "Au", "Au", "Au", "Au", "Au", "Au", "Au", "Au", "Au", "Au", "Au", "Au", "Au", "Au", "Au", "Au", "Au", "Au", "Au", "Au", "Au", "Au", "Au", "Au"], "cartesian_positions_angstrom": [[-6.841, -5.326, -18.405], [-8.331, -7.903, -18.412], [-5.358, -7.892, -18.409], [-2.345, -2.774, -18.33], [-3.83, -0.267, -18.327], [-9.885, -5.295, -18.356], [-0.863, -0.266, -18.308], [-6.851, -0.25, -18.276], [-3.81, -5.295, -18.35], [-11.345, -7.864, -18.351], [-6.833, -10.374, -18.274], [-9.864, -10.357, -18.27], [-5.361, -2.836, -18.292], [-8.35, -2.838, -18.275], [-3.839, -10.359, -18.248], [-8.332, -6.172, -16.152], [-5.351, -6.168, -16.136], [-5.342, -1.135, -15.995], [-8.366, -1.147, -15.972], [-8.414, -11.234, -15.995], [-11.331, -10.962, -15.912], [-5.249, -11.236, -15.952], [-2.337, -6.276, -15.999], [-9.856, -3.581, -15.918], [-3.855, -3.569, -15.921], [-6.844, -3.602, -15.88], [-2.363, -1.087, -15.846], [-6.836, -8.686, -15.835], [-3.947, -8.592, -15.814], [-9.709, -8.602, -15.808], [-2.297, -4.503, -13.58], [-4.342, -6.676, -13.626], [-9.241, -6.673, -13.609], [-4.299, -0.294, -13.581], [-6.795, -4.91, -13.468], [-6.774, -10.841, -13.45], [-0.158, -0.21, -13.518], [-11.224, -11.339, -13.245], [-6.745, -3.015, -11.376], [-11.256, -9.375, -11.25], [-4.44, -7.84, -11.222], [-9.066, -7.846, -11.214], [-4.48, -1.583, -11.232], [-9.019, -1.586, -11.221], [-6.748, -9.175, -11.176], [-2.249, -3.012, -11.153], [-6.75, -4.696, -9.056], [-6.75, -11.033, -9.038], [-11.255, -11.06, -8.979], [-2.249, -4.74, -8.958], [-4.5, -0.086, -9.005], [-9.003, -0.092, -8.995], [-8.987, -6.391, -8.958], [-4.514, -6.39, -8.959], [-8.993, -7.905, -6.742], [-11.251, -9.359, -6.743], [-4.509, -7.905, -6.744], [-6.751, -9.388, -6.758], [-4.505, -1.568, -6.753], [-6.749, -3.055, -6.767], [-8.998, -1.574, -6.747], [-2.253, -3.02, -6.732], [-9.002, -6.435, -4.5], [-11.252, -11.068, -4.5], [-4.501, -6.435, -4.5], [-6.751, -11.068, -4.5], [-4.501, -0.111, -4.5], [-6.751, -4.744, -4.5], [-9.002, -0.111, -4.5], [-2.25, -4.744, -4.5], [-9.002, -7.905, -2.25], [-11.252, -9.375, -2.25], [-4.501, -7.905, -2.25], [-6.751, -9.375, -2.25], [-4.501, -1.581, -2.25], [-6.751, -3.051, -2.25], [-9.002, -1.581, -2.25], [-2.25, -3.051, -2.25], [-9.002, -6.435, 0.0], [-11.252, -11.068, 0.0], [-4.501, -6.435, 0.0], [-6.751, -11.068, 0.0], [-4.501, -0.111, 0.0], [-6.751, -4.744, 0.0], [-9.002, -0.111, 0.0], [-2.25, -4.744, 0.0], [-9.002, -7.905, 2.25], [-11.252, -9.375, 2.25], [-4.501, -7.905, 2.25], [-6.751, -9.375, 2.25], [-4.501, -1.581, 2.25], [-6.751, -3.051, 2.25], [-9.002, -1.581, 2.25], [-2.25, -3.051, 2.25], [-9.002, -6.435, 4.5], [-11.252, -11.068, 4.5], [-4.501, -6.435, 4.5], [-6.751, -11.068, 4.5], [-4.501, -0.111, 4.5], [-6.751, -4.744, 4.5], [-9.002, -0.111, 4.5], [-2.25, -4.744, 4.5], [-9.001, -7.924, 6.735], [-11.261, -9.377, 6.756], [-4.501, -7.902, 6.746], [-6.742, -9.378, 6.755], [-4.502, -1.599, 6.718], [-6.765, -3.05, 6.757], [-9.001, -1.561, 6.763], [-2.238, -3.045, 6.753], [-4.5, -0.091, 8.931], [-4.5, -6.417, 8.994], [-9.0, -0.058, 9.004], [-9.0, -6.457, 8.977], [-2.234, -4.765, 8.98], [-6.765, -4.762, 8.992], [-11.236, -11.036, 9.023], [-6.765, -11.036, 9.022], [-4.489, -1.701, 11.06], [-4.498, -7.927, 11.217], [-2.179, -3.047, 11.211], [-6.8, -3.039, 11.225], [-8.995, -1.554, 11.238], [-6.804, -9.279, 11.254], [-11.205, -9.3, 11.271], [-9.01, -7.787, 11.317], [-4.462, -0.295, 13.276], [-11.208, -11.192, 13.356], [-6.763, -11.144, 13.358], [-2.427, -4.698, 13.49], [-6.614, -4.71, 13.497], [-9.027, -6.4, 13.648], [-9.01, -0.291, 13.63], [-4.517, -6.863, 13.654], [-3.01, -3.215, 15.826], [-6.061, -3.212, 15.838], [-9.04, -8.219, 15.879], [-5.976, -8.226, 15.891], [-3.108, -8.223, 15.879], [-4.526, -0.803, 15.951], [-1.52, -0.746, 15.975], [-10.577, -10.666, 15.942], [-7.511, -10.672, 15.934], [-7.559, -0.745, 15.994], [-4.539, -10.752, 16.08], [-9.043, -3.189, 16.054], [-7.552, -5.778, 16.082], [-10.525, -5.788, 16.073], [-4.539, -5.76, 16.195], [-9.034, -11.598, 18.213], [-3.029, -1.518, 18.292], [-6.038, -1.514, 18.283], [-10.548, -9.098, 18.3], [-7.537, -9.102, 18.301], [-4.531, -3.992, 18.323], [-12.006, -11.624, 18.333], [-6.068, -11.628, 18.327], [-4.534, -9.092, 18.384], [-1.562, -4.033, 18.357], [-7.519, -4.031, 18.36], [-9.036, -6.576, 18.389], [-3.01, -6.583, 18.442], [-6.064, -6.582, 18.442], [-9.039, -1.486, 18.396], [-7.515, -2.319, 20.665], [-1.546, -2.321, 20.667], [-9.034, -4.855, 20.705], [-4.533, -2.309, 20.645], [-3.045, -4.84, 20.716], [-10.516, -7.422, 20.702], [-6.02, -4.844, 20.713], [-4.533, -7.404, 20.732], [-12.032, -9.918, 20.708], [-7.551, -7.419, 20.707], [-6.037, -9.921, 20.705], [-4.533, -12.409, 20.672], [-9.03, -9.924, 20.678], [-7.554, -12.428, 20.629], [-10.512, -12.427, 20.626], [-9.032, -3.117, 22.976], [-3.036, -3.108, 23.009], [-10.537, -5.704, 23.026], [-6.022, -3.106, 23.008], [-4.532, -5.68, 23.058], [-3.037, -8.206, 23.064], [-7.517, -5.7, 23.027], [-6.028, -8.206, 23.068], [-4.536, -10.738, 23.082], [-9.028, -8.206, 23.047], [-7.511, -10.725, 23.04], [-1.542, -0.588, 22.99], [-10.547, -10.723, 23.038], [-4.53, -0.582, 22.975], [-7.516, -0.59, 22.987]]}}, {"contact_face": "(110)", "contact_strains_percent": [2.9, 2.2], "area_angstrom2": 113.9, "formula": "Au81Cd54Se24Te28", "electron_barrier_eV": 0.27, "hole_barrier_eV": 0.82, "interface_energy_J_per_m2": 0.66, "rough_electron_barriers_at_the_semiconductors_upper_and_lower_faces_from_the_field_in_its_middle_eV": [0.38, 0.16], "k_mesh": [4, 2, 1], "largest_force_eV_per_angstrom": 0.032, "relaxation_settled": true, "thickest_mixed_layer_angstrom": 1.3, "contact_atoms": 81, "contact_atoms_over_3.6_angstrom_from_the_semiconductors": 48, "structure_from_the_learned_potential": {"lattice_angstrom": [[9.002, 0.0, 0.0], [0.0, 12.648, 0.0], [4.24, -2.228, 42.672]], "species": ["Au", "Au", "Au", "Au", "Au", "Au", "Au", "Au", "Au", "Au", "Au", "Au", "Au", "Au", "Au", "Au", "Au", "Au", "Au", "Au", "Au", "Cd", "Au", "Au", "Au", "Au", "Au", "Au", "Au", "Cd", "Cd", "Te", "Te", "Cd", "Te", "Cd", "Te", "Cd", "Se", "Se", "Cd", "Cd", "Se", "Se", "Cd", "Te", "Te", "Cd", "Cd", "Te", "Cd", "Te", "Cd", "Se", "Cd", "Se", "Cd", "Se", "Cd", "Se", "Cd", "Cd", "Te", "Cd", "Te", "Cd", "Te", "Cd", "Te", "Se", "Cd", "Se", "Cd", "Se", "Cd", "Se", "Cd", "Cd", "Te", "Cd", "Te", "Cd", "Te", "Cd", "Te", "Se", "Cd", "Se", "Cd", "Se", "Cd", "Se", "Cd", "Cd", "Te", "Cd", "Te", "Cd", "Te", "Cd", "Te", "Se", "Cd", "Se", "Cd", "Se", "Cd", "Se", "Cd", "Cd", "Cd", "Te", "Cd", "Te", "Cd", "Te", "Te", "Cd", "Cd", "Se", "Se", "Se", "Se", "Cd", "Cd", "Te", "Te", "Cd", "Cd", "Te", "Te", "Cd", "Au", "Au", "Cd", "Au", "Cd", "Au", "Au", "Au", "Au", "Au", "Au", "Au", "Au", "Au", "Au", "Au", "Au", "Au", "Au", "Au", "Au", "Au", "Au", "Au", "Au", "Au", "Au", "Au", "Au", "Au", "Au", "Au", "Au", "Au", "Au", "Au", "Au", "Au", "Au", "Au", "Au", "Au", "Au", "Au", "Au", "Au", "Au", "Au", "Au", "Au", "Au", "Au", "Au", "Au", "Au"], "cartesian_positions_angstrom": [[5.288, 5.273, -18.686], [8.283, 5.278, -18.689], [2.3, 5.273, -18.63], [5.282, 9.422, -18.514], [8.305, 0.974, -18.473], [8.283, 9.427, -18.494], [5.232, 0.95, -18.453], [2.277, 9.462, -18.383], [2.258, 0.888, -18.314], [0.842, 3.148, -17.263], [6.784, 3.136, -17.268], [3.756, 3.07, -17.247], [6.78, 7.336, -17.148], [6.783, 11.586, -17.01], [3.804, 7.404, -17.079], [0.785, 7.396, -17.065], [3.758, 11.568, -16.878], [0.74, 11.552, -16.818], [5.295, 5.265, -15.87], [8.283, 5.305, -15.867], [2.331, 5.391, -15.8], [8.473, 1.171, -15.688], [5.3, 1.066, -15.677], [5.284, 9.506, -15.657], [8.212, 9.452, -15.651], [2.302, 9.619, -15.44], [3.861, 3.348, -14.475], [0.748, 3.47, -14.447], [6.803, 3.434, -14.397], [4.205, 11.608, -14.05], [0.412, 11.378, -13.972], [6.72, 8.139, -13.618], [2.228, 1.418, -13.416], [4.458, 6.14, -13.427], [2.244, 7.926, -13.357], [8.979, 6.202, -13.385], [6.77, 0.895, -13.302], [6.734, 3.271, -11.443], [4.436, 11.081, -11.36], [0.066, 11.044, -11.309], [6.738, 9.698, -11.257], [2.223, 3.27, -11.233], [4.492, 4.735, -11.166], [8.97, 4.75, -11.154], [2.275, 9.557, -11.037], [6.754, 1.598, -9.126], [6.742, 7.951, -9.038], [4.507, 12.56, -9.075], [9.009, 12.574, -9.046], [2.258, 1.589, -8.98], [4.544, 6.21, -8.917], [2.253, 7.836, -8.871], [8.953, 6.226, -8.907], [8.989, 11.092, -6.783], [6.743, 9.599, -6.749], [8.976, 4.707, -6.716], [6.75, 3.192, -6.796], [4.506, 11.101, -6.791], [2.251, 9.646, -6.712], [4.522, 4.704, -6.716], [2.248, 3.275, -6.733], [9.002, 12.537, -4.5], [6.751, 7.905, -4.5], [9.002, 6.213, -4.5], [6.751, 1.58, -4.5], [4.501, 12.537, -4.5], [2.25, 7.905, -4.5], [4.501, 6.213, -4.5], [2.25, 1.58, -4.5], [9.002, 11.068, -2.25], [6.751, 9.598, -2.25], [9.002, 4.744, -2.25], [6.751, 3.273, -2.25], [4.501, 11.068, -2.25], [2.25, 9.598, -2.25], [4.501, 4.744, -2.25], [2.25, 3.273, -2.25], [9.002, 12.537, 0.0], [6.751, 7.905, 0.0], [9.002, 6.213, 0.0], [6.751, 1.58, 0.0], [4.501, 12.537, 0.0], [2.25, 7.905, 0.0], [4.501, 6.213, 0.0], [2.25, 1.58, 0.0], [9.002, 11.068, 2.25], [6.751, 9.598, 2.25], [9.002, 4.744, 2.25], [6.751, 3.273, 2.25], [4.501, 11.068, 2.25], [2.25, 9.598, 2.25], [4.501, 4.744, 2.25], [2.25, 3.273, 2.25], [9.002, 12.537, 4.5], [6.751, 7.905, 4.5], [9.002, 6.213, 4.5], [6.751, 1.58, 4.5], [4.501, 12.537, 4.5], [2.25, 7.905, 4.5], [4.501, 6.213, 4.5], [2.25, 1.58, 4.5], [9.012, 11.034, 6.717], [6.742, 9.585, 6.763], [9.014, 4.731, 6.725], [6.737, 3.297, 6.738], [4.492, 11.05, 6.723], [2.26, 9.548, 6.787], [4.494, 4.778, 6.788], [2.27, 3.255, 6.77], [4.478, 12.537, 8.953], [0.014, 12.52, 8.94], [6.754, 1.537, 8.935], [0.038, 6.179, 8.983], [6.796, 7.907, 9.002], [4.517, 6.283, 9.066], [2.241, 1.583, 9.04], [2.251, 7.94, 9.082], [6.868, 3.428, 11.001], [2.169, 3.474, 11.157], [4.511, 11.016, 11.18], [8.98, 11.021, 11.2], [4.543, 4.737, 11.287], [8.99, 4.924, 11.282], [6.755, 9.487, 11.328], [2.248, 9.578, 11.409], [6.784, 1.676, 13.277], [2.023, 7.237, 13.299], [8.995, 12.512, 13.374], [4.655, 12.455, 13.412], [2.305, 1.812, 13.492], [6.675, 7.721, 13.593], [4.858, 5.379, 13.909], [2.06, 9.718, 14.337], [5.036, 9.64, 14.459], [-0.023, 7.408, 15.36], [6.565, 3.194, 15.457], [0.49, 3.114, 15.463], [3.575, 3.246, 15.484], [6.637, 11.576, 15.694], [3.522, 7.319, 15.608], [3.535, 11.568, 15.742], [0.517, 11.48, 15.801], [5.082, 5.208, 16.779], [8.047, 5.165, 16.824], [1.953, 5.236, 16.808], [5.036, 0.987, 16.94], [8.073, 0.976, 16.961], [2.074, 0.968, 17.003], [7.982, 9.407, 17.086], [2.01, 9.361, 17.147], [5.06, 9.324, 17.203], [6.545, 7.18, 18.291], [0.473, 7.241, 18.281], [6.537, 3.048, 18.31], [0.559, 3.034, 18.32], [3.552, 3.066, 18.321], [3.559, 7.205, 18.393], [6.523, 11.475, 18.533], [3.534, 11.474, 18.558], [0.533, 11.463, 18.597], [8.008, 9.302, 19.947], [8.028, 5.138, 19.762], [8.023, 0.925, 19.85], [5.04, 9.321, 19.99], [5.052, 5.144, 19.742], [5.041, 0.928, 19.843], [2.017, 9.29, 19.942], [2.011, 5.158, 19.717], [2.034, 0.932, 19.855], [6.524, 7.22, 21.318], [6.528, 3.04, 21.186], [6.527, 11.417, 21.389], [3.538, 7.213, 21.28], [3.536, 3.055, 21.156], [3.525, 11.41, 21.368], [0.508, 7.214, 21.258], [0.524, 3.042, 21.166], [0.505, 11.402, 21.398], [5.04, 5.141, 22.659], [5.03, 0.895, 22.646], [5.028, 9.291, 22.864], [2.025, 5.138, 22.596], [2.025, 0.884, 22.637], [2.02, 9.293, 22.783], [8.012, 5.139, 22.654], [8.011, 0.896, 22.658], [7.998, 9.284, 22.837]]}, "structure_relaxed_in_r2scan": {"lattice_angstrom": [[9.002, 0.0, 0.0], [0.0, 12.648, 0.0], [4.153, -2.02, 42.626]], "species": ["Au", "Au", "Au", "Au", "Au", "Au", "Au", "Au", "Au", "Au", "Au", "Au", "Au", "Au", "Au", "Au", "Au", "Au", "Au", "Au", "Au", "Cd", "Au", "Au", "Au", "Au", "Au", "Au", "Au", "Cd", "Cd", "Te", "Te", "Cd", "Te", "Cd", "Te", "Cd", "Se", "Se", "Cd", "Cd", "Se", "Se", "Cd", "Te", "Te", "Cd", "Cd", "Te", "Cd", "Te", "Cd", "Se", "Cd", "Se", "Cd", "Se", "Cd", "Se", "Cd", "Cd", "Te", "Cd", "Te", "Cd", "Te", "Cd", "Te", "Se", "Cd", "Se", "Cd", "Se", "Cd", "Se", "Cd", "Cd", "Te", "Cd", "Te", "Cd", "Te", "Cd", "Te", "Se", "Cd", "Se", "Cd", "Se", "Cd", "Se", "Cd", "Cd", "Te", "Cd", "Te", "Cd", "Te", "Cd", "Te", "Se", "Cd", "Se", "Cd", "Se", "Cd", "Se", "Cd", "Cd", "Cd", "Te", "Cd", "Te", "Cd", "Te", "Te", "Cd", "Cd", "Se", "Se", "Se", "Se", "Cd", "Cd", "Te", "Te", "Cd", "Cd", "Te", "Te", "Cd", "Au", "Au", "Cd", "Au", "Cd", "Au", "Au", "Au", "Au", "Au", "Au", "Au", "Au", "Au", "Au", "Au", "Au", "Au", "Au", "Au", "Au", "Au", "Au", "Au", "Au", "Au", "Au", "Au", "Au", "Au", "Au", "Au", "Au", "Au", "Au", "Au", "Au", "Au", "Au", "Au", "Au", "Au", "Au", "Au", "Au", "Au", "Au", "Au", "Au", "Au", "Au", "Au", "Au", "Au", "Au"], "cartesian_positions_angstrom": [[5.326, 5.198, -18.714], [8.315, 5.196, -18.722], [2.325, 5.203, -18.631], [5.304, 9.363, -18.545], [8.315, 0.918, -18.438], [8.313, 9.354, -18.52], [5.262, 0.908, -18.436], [2.297, 9.42, -18.368], [2.26, 0.852, -18.33], [0.842, 3.096, -17.264], [6.799, 3.076, -17.23], [3.741, 3.02, -17.235], [6.784, 7.326, -17.188], [6.79, 11.552, -16.933], [3.797, 7.383, -17.073], [0.811, 7.371, -17.053], [3.772, 11.556, -16.891], [0.729, 11.561, -16.814], [5.288, 5.268, -15.952], [8.275, 5.313, -15.945], [2.339, 5.316, -15.815], [8.466, 1.168, -15.635], [5.264, 1.05, -15.658], [5.265, 9.45, -15.7], [8.249, 9.385, -15.688], [2.296, 9.677, -15.411], [3.964, 3.387, -14.436], [0.641, 3.517, -14.43], [6.794, 3.543, -14.338], [4.16, 11.585, -14.063], [0.397, 11.382, -13.98], [6.706, 8.16, -13.611], [2.224, 1.578, -13.457], [4.498, 6.11, -13.452], [2.241, 7.883, -13.397], [8.926, 6.184, -13.415], [6.742, 0.987, -13.28], [6.734, 3.321, -11.406], [4.414, 11.102, -11.362], [0.062, 11.056, -11.306], [6.724, 9.727, -11.266], [2.212, 3.34, -11.213], [4.493, 4.778, -11.113], [8.959, 4.804, -11.101], [2.265, 9.533, -11.096], [6.748, 1.602, -9.116], [6.735, 7.987, -9.03], [4.495, 12.566, -9.07], [9.002, 12.569, -9.04], [2.246, 1.6, -8.994], [4.537, 6.24, -8.883], [2.248, 7.869, -8.874], [8.948, 6.261, -8.87], [8.99, 11.099, -6.778], [6.742, 9.623, -6.737], [8.977, 4.709, -6.707], [6.749, 3.208, -6.79], [4.504, 11.111, -6.789], [2.252, 9.663, -6.706], [4.52, 4.707, -6.708], [2.248, 3.281, -6.737], [9.002, 12.537, -4.5], [6.751, 7.905, -4.5], [9.002, 6.213, -4.5], [6.751, 1.58, -4.5], [4.501, 12.537, -4.5], [2.25, 7.905, -4.5], [4.501, 6.213, -4.5], [2.25, 1.58, -4.5], [9.002, 11.068, -2.25], [6.751, 9.598, -2.25], [9.002, 4.744, -2.25], [6.751, 3.273, -2.25], [4.501, 11.068, -2.25], [2.25, 9.598, -2.25], [4.501, 4.744, -2.25], [2.25, 3.273, -2.25], [9.002, 12.537, 0.0], [6.751, 7.905, 0.0], [9.002, 6.213, 0.0], [6.751, 1.58, 0.0], [4.501, 12.537, 0.0], [2.25, 7.905, 0.0], [4.501, 6.213, 0.0], [2.25, 1.58, 0.0], [9.002, 11.068, 2.25], [6.751, 9.598, 2.25], [9.002, 4.744, 2.25], [6.751, 3.273, 2.25], [4.501, 11.068, 2.25], [2.25, 9.598, 2.25], [4.501, 4.744, 2.25], [2.25, 3.273, 2.25], [9.002, 12.537, 4.5], [6.751, 7.905, 4.5], [9.002, 6.213, 4.5], [6.751, 1.58, 4.5], [4.501, 12.537, 4.5], [2.25, 7.905, 4.5], [4.501, 6.213, 4.5], [2.25, 1.58, 4.5], [9.014, 11.028, 6.716], [6.748, 9.587, 6.766], [9.015, 4.727, 6.727], [6.741, 3.299, 6.738], [4.496, 11.039, 6.718], [2.26, 9.556, 6.785], [4.495, 4.767, 6.785], [2.267, 3.259, 6.768], [4.483, 12.508, 8.95], [0.004, 12.505, 8.94], [6.746, 1.526, 8.936], [0.035, 6.147, 9.003], [6.797, 7.887, 9.004], [4.521, 6.252, 9.061], [2.244, 1.559, 9.026], [2.254, 7.917, 9.073], [6.862, 3.392, 11.027], [2.174, 3.438, 11.15], [4.52, 10.986, 11.171], [8.976, 10.984, 11.176], [4.543, 4.711, 11.285], [8.992, 4.876, 11.296], [6.755, 9.449, 11.347], [2.251, 9.548, 11.402], [6.861, 1.608, 13.289], [2.046, 7.213, 13.318], [9.111, 12.453, 13.375], [4.7, 12.392, 13.45], [2.367, 1.752, 13.468], [6.702, 7.657, 13.607], [4.882, 5.338, 13.924], [2.047, 9.719, 14.277], [5.071, 9.583, 14.46], [0.018, 7.401, 15.402], [6.612, 3.126, 15.482], [0.528, 3.029, 15.45], [3.636, 3.196, 15.47], [6.644, 11.54, 15.692], [3.536, 7.265, 15.64], [3.544, 11.484, 15.778], [0.53, 11.403, 15.828], [5.106, 5.175, 16.798], [8.069, 5.12, 16.853], [1.933, 5.183, 16.779], [5.035, 0.945, 16.904], [8.106, 0.938, 16.941], [2.094, 0.929, 16.974], [7.96, 9.38, 17.111], [2.009, 9.294, 17.118], [5.054, 9.31, 17.227], [6.54, 7.169, 18.305], [0.458, 7.243, 18.291], [6.544, 3.04, 18.32], [0.578, 3.01, 18.303], [3.546, 3.07, 18.3], [3.565, 7.209, 18.412], [6.511, 11.483, 18.535], [3.512, 11.452, 18.576], [0.534, 11.458, 18.62], [7.972, 9.349, 19.962], [8.028, 5.177, 19.778], [8.012, 0.954, 19.812], [5.038, 9.384, 20.021], [5.044, 5.17, 19.738], [5.034, 0.961, 19.781], [2.004, 9.308, 19.941], [1.999, 5.186, 19.692], [2.031, 0.963, 19.84], [6.497, 7.3, 21.315], [6.517, 3.103, 21.155], [6.502, 11.513, 21.376], [3.517, 7.282, 21.262], [3.525, 3.104, 21.11], [3.493, 11.476, 21.364], [0.48, 7.28, 21.231], [0.505, 3.098, 21.121], [0.478, 11.462, 21.392], [5.014, 5.238, 22.63], [5.003, 1.012, 22.583], [4.985, 9.418, 22.854], [1.991, 5.228, 22.531], [1.982, 0.962, 22.608], [1.979, 9.42, 22.792], [7.966, 5.242, 22.64], [7.974, 1.009, 22.616], [7.949, 9.416, 22.816]]}}, {"contact_face": "(111)", "contact_strains_percent": [6.3, -0.9], "area_angstrom2": 85.4, "formula": "Au66Cd39Se18Te21", "electron_barrier_eV": 0.02, "hole_barrier_eV": 1.08, "interface_energy_J_per_m2": 0.64, "k_mesh": [4, 2, 1], "largest_force_eV_per_angstrom": 0.054, "relaxation_settled": true, "thickest_mixed_layer_angstrom": 0.0, "contact_atoms": 66, "contact_atoms_over_3.6_angstrom_from_the_semiconductors": 44, "structure_from_the_learned_potential": {"lattice_angstrom": [[4.501, 6.324, 0.0], [-9.002, 6.324, 0.0], [4.908, -0.764, 43.41]], "species": ["Au", "Au", "Au", "Au", "Au", "Au", "Au", "Au", "Au", "Au", "Au", "Au", "Au", "Au", "Au", "Au", "Au", "Au", "Au", "Au", "Au", "Au", "Cd", "Te", "Cd", "Cd", "Te", "Te", "Cd", "Se", "Cd", "Se", "Se", "Cd", "Te", "Te", "Te", "Cd", "Cd", "Cd", "Se", "Cd", "Se", "Cd", "Se", "Cd", "Cd", "Te", "Cd", "Te", "Cd", "Te", "Se", "Cd", "Se", "Cd", "Se", "Cd", "Cd", "Te", "Cd", "Te", "Cd", "Te", "Se", "Cd", "Se", "Cd", "Se", "Cd", "Cd", "Te", "Cd", "Te", "Cd", "Te", "Se", "Cd", "Se", "Cd", "Se", "Cd", "Cd", "Cd", "Te", "Cd", "Te", "Te", "Cd", "Se", "Cd", "Se", "Se", "Cd", "Te", "Te", "Cd", "Cd", "Cd", "Te", "Au", "Au", "Au", "Au", "Au", "Au", "Au", "Au", "Au", "Au", "Au", "Au", "Au", "Au", "Au", "Au", "Au", "Au", "Au", "Au", "Au", "Au", "Au", "Au", "Au", "Au", "Au", "Au", "Au", "Au", "Au", "Au", "Au", "Au", "Au", "Au", "Au", "Au", "Au", "Au", "Au", "Au", "Au", "Au"], "cartesian_positions_angstrom": [[2.824, 5.188, -18.273], [-5.336, 5.784, -18.273], [-5.72, 8.695, -18.268], [-2.056, 1.75, -18.265], [-8.152, 6.922, -18.251], [-2.853, 7.473, -18.25], [-0.016, 6.378, -18.236], [-3.239, 10.335, -18.235], [-2.458, 4.582, -18.214], [0.387, 3.444, -18.199], [-0.433, 9.234, -18.196], [3.599, 6.727, -16.047], [-4.626, 7.394, -16.016], [1.6, 2.281, -15.932], [0.673, 7.997, -15.924], [-1.732, 6.063, -15.922], [1.076, 5.061, -15.906], [-7.022, 5.563, -15.903], [-2.17, 9.072, -15.867], [-4.247, 4.53, -15.864], [-4.974, 10.281, -15.865], [-1.293, 3.288, -15.81], [-4.429, 12.053, -13.64], [-2.126, 1.675, -13.609], [-0.014, 6.174, -13.58], [-4.584, 6.017, -13.526], [-2.332, 7.904, -13.41], [-6.867, 7.811, -13.396], [-2.207, 3.354, -11.293], [0.02, 4.823, -11.272], [2.203, 3.299, -11.218], [-4.507, 4.72, -11.218], [-4.532, 11.025, -11.206], [-2.26, 9.616, -11.149], [-2.242, 1.618, -9.064], [-6.754, 7.897, -9.001], [-2.252, 7.885, -8.957], [-4.505, 6.214, -8.971], [0.024, 6.243, -8.976], [-4.513, 12.566, -8.985], [-4.499, 4.729, -6.742], [-2.261, 9.61, -6.726], [-4.514, 11.072, -6.755], [2.246, 3.264, -6.744], [0.003, 4.743, -6.755], [-2.242, 3.252, -6.761], [-4.501, 6.213, -4.5], [-2.25, 7.905, -4.5], [-4.501, 12.537, -4.5], [-6.751, 7.905, -4.5], [0.0, 6.213, -4.5], [2.25, 7.905, -4.5], [-4.501, 4.744, -2.25], [-2.25, 9.598, -2.25], [-4.501, 11.068, -2.25], [2.25, 3.273, -2.25], [0.0, 4.744, -2.25], [-2.25, 3.273, -2.25], [-4.501, 6.213, 0.0], [-2.25, 7.905, 0.0], [-4.501, 12.537, 0.0], [-6.751, 7.905, 0.0], [0.0, 6.213, 0.0], [2.25, 7.905, 0.0], [-4.501, 4.744, 2.25], [-2.25, 9.598, 2.25], [-4.501, 11.068, 2.25], [2.25, 3.273, 2.25], [0.0, 4.744, 2.25], [-2.25, 3.273, 2.25], [-4.501, 6.213, 4.5], [-2.25, 7.905, 4.5], [-4.501, 12.537, 4.5], [-6.751, 7.905, 4.5], [0.0, 6.213, 4.5], [2.25, 7.905, 4.5], [-4.497, 4.726, 6.742], [-2.259, 9.607, 6.73], [-4.512, 11.07, 6.75], [2.247, 3.267, 6.741], [0.003, 4.741, 6.756], [-2.241, 3.247, 6.768], [-4.512, 12.568, 8.973], [0.026, 6.249, 8.97], [-2.255, 7.879, 8.957], [-4.505, 6.204, 8.974], [-6.751, 7.892, 8.989], [-2.237, 1.623, 9.079], [-2.246, 9.598, 11.156], [-4.524, 11.008, 11.177], [2.205, 3.304, 11.192], [-4.502, 4.714, 11.225], [0.026, 4.826, 11.269], [-2.201, 3.357, 11.314], [-6.889, 7.81, 13.36], [-2.339, 7.887, 13.418], [-4.636, 6.011, 13.533], [-0.011, 6.143, 13.597], [-4.412, 12.031, 13.602], [-2.109, 1.671, 13.635], [-1.231, 3.327, 15.795], [-4.88, 10.292, 15.834], [-6.955, 5.608, 15.863], [-2.086, 9.132, 15.843], [-4.161, 4.53, 15.862], [1.152, 5.055, 15.904], [-7.285, 8.624, 15.906], [0.689, 7.985, 15.907], [-1.699, 6.091, 15.921], [-4.528, 7.407, 16.005], [3.686, 6.743, 16.014], [-5.883, 4.295, 18.199], [-0.089, 2.055, 18.201], [-3.005, 3.184, 18.2], [-0.93, 7.776, 18.189], [-0.58, 4.86, 18.207], [2.342, 3.765, 18.217], [-3.811, 8.954, 18.237], [-6.275, 7.202, 18.253], [1.896, 6.638, 18.245], [-4.205, 11.825, 18.255], [-3.405, 6.052, 18.256], [0.168, 6.463, 20.524], [-0.23, 9.344, 20.535], [-3.103, 10.502, 20.542], [3.041, 5.314, 20.54], [-2.287, 4.734, 20.54], [-5.144, 5.878, 20.534], [-8.0, 7.068, 20.558], [-1.851, 1.875, 20.528], [-2.663, 7.627, 20.531], [-5.541, 8.774, 20.558], [0.588, 3.611, 20.535], [0.914, 8.036, 22.838], [-3.994, 4.576, 22.87], [-6.88, 5.744, 22.844], [-0.736, 0.565, 22.848], [-1.551, 6.32, 22.836], [-4.408, 7.454, 22.842], [-7.289, 8.628, 22.869], [-1.126, 3.437, 22.851], [-1.976, 9.193, 22.85], [-4.813, 10.333, 22.885], [1.325, 5.161, 22.857]]}, "structure_relaxed_in_r2scan": {"lattice_angstrom": [[4.501, 6.324, 0.0], [-9.002, 6.324, 0.0], [4.941, -0.718, 43.332]], "species": ["Au", "Au", "Au", "Au", "Au", "Au", "Au", "Au", "Au", "Au", "Au", "Au", "Au", "Au", "Au", "Au", "Au", "Au", "Au", "Au", "Au", "Au", "Cd", "Te", "Cd", "Cd", "Te", "Te", "Cd", "Se", "Cd", "Se", "Se", "Cd", "Te", "Te", "Te", "Cd", "Cd", "Cd", "Se", "Cd", "Se", "Cd", "Se", "Cd", "Cd", "Te", "Cd", "Te", "Cd", "Te", "Se", "Cd", "Se", "Cd", "Se", "Cd", "Cd", "Te", "Cd", "Te", "Cd", "Te", "Se", "Cd", "Se", "Cd", "Se", "Cd", "Cd", "Te", "Cd", "Te", "Cd", "Te", "Se", "Cd", "Se", "Cd", "Se", "Cd", "Cd", "Cd", "Te", "Cd", "Te", "Te", "Cd", "Se", "Cd", "Se", "Se", "Cd", "Te", "Te", "Cd", "Cd", "Cd", "Te", "Au", "Au", "Au", "Au", "Au", "Au", "Au", "Au", "Au", "Au", "Au", "Au", "Au", "Au", "Au", "Au", "Au", "Au", "Au", "Au", "Au", "Au", "Au", "Au", "Au", "Au", "Au", "Au", "Au", "Au", "Au", "Au", "Au", "Au", "Au", "Au", "Au", "Au", "Au", "Au", "Au", "Au", "Au", "Au"], "cartesian_positions_angstrom": [[2.789, 5.18, -18.26], [-5.35, 5.765, -18.281], [-5.73, 8.69, -18.271], [-2.05, 1.741, -18.243], [-8.119, 6.904, -18.229], [-2.825, 7.451, -18.235], [-0.003, 6.375, -18.238], [-3.244, 10.3, -18.233], [-2.49, 4.564, -18.214], [0.39, 3.414, -18.197], [-0.452, 9.224, -18.189], [3.642, 6.729, -16.053], [-4.625, 7.386, -16.064], [1.602, 2.286, -15.904], [0.635, 8.018, -15.917], [-1.692, 6.023, -15.925], [1.079, 5.069, -15.913], [-6.99, 5.53, -15.9], [-2.195, 9.037, -15.839], [-4.251, 4.551, -15.864], [-4.972, 10.275, -15.873], [-1.293, 3.26, -15.84], [-4.408, 12.053, -13.656], [-2.13, 1.666, -13.603], [-0.004, 6.186, -13.594], [-4.589, 6.069, -13.539], [-2.318, 7.892, -13.361], [-6.877, 7.811, -13.357], [-2.212, 3.364, -11.326], [0.019, 4.838, -11.262], [2.197, 3.307, -11.223], [-4.503, 4.743, -11.217], [-4.536, 11.038, -11.199], [-2.253, 9.642, -11.165], [-2.243, 1.637, -9.065], [-6.755, 7.906, -8.988], [-2.253, 7.902, -8.956], [-4.504, 6.219, -8.981], [0.022, 6.252, -8.984], [-4.519, 12.571, -8.993], [-4.498, 4.738, -6.738], [-2.26, 9.619, -6.735], [-4.512, 11.081, -6.75], [2.248, 3.277, -6.749], [0.004, 4.752, -6.752], [-2.243, 3.265, -6.77], [-4.501, 6.213, -4.5], [-2.25, 7.905, -4.5], [-4.501, 12.537, -4.5], [-6.751, 7.905, -4.5], [0.0, 6.213, -4.5], [2.25, 7.905, -4.5], [-4.501, 4.744, -2.25], [-2.25, 9.598, -2.25], [-4.501, 11.068, -2.25], [2.25, 3.273, -2.25], [0.0, 4.744, -2.25], [-2.25, 3.273, -2.25], [-4.501, 6.213, 0.0], [-2.25, 7.905, 0.0], [-4.501, 12.537, 0.0], [-6.751, 7.905, 0.0], [0.0, 6.213, 0.0], [2.25, 7.905, 0.0], [-4.501, 4.744, 2.25], [-2.25, 9.598, 2.25], [-4.501, 11.068, 2.25], [2.25, 3.273, 2.25], [0.0, 4.744, 2.25], [-2.25, 3.273, 2.25], [-4.501, 6.213, 4.5], [-2.25, 7.905, 4.5], [-4.501, 12.537, 4.5], [-6.751, 7.905, 4.5], [0.0, 6.213, 4.5], [2.25, 7.905, 4.5], [-4.497, 4.734, 6.74], [-2.258, 9.615, 6.737], [-4.511, 11.078, 6.747], [2.248, 3.277, 6.746], [0.004, 4.751, 6.756], [-2.243, 3.259, 6.775], [-4.514, 12.576, 8.979], [0.024, 6.25, 8.988], [-2.254, 7.893, 8.958], [-4.502, 6.205, 8.99], [-6.748, 7.903, 8.982], [-2.24, 1.637, 9.081], [-2.246, 9.62, 11.173], [-4.526, 11.026, 11.174], [2.2, 3.32, 11.205], [-4.503, 4.731, 11.23], [0.016, 4.84, 11.276], [-2.212, 3.355, 11.352], [-6.905, 7.814, 13.32], [-2.338, 7.88, 13.383], [-4.642, 6.06, 13.554], [-0.02, 6.151, 13.632], [-4.388, 12.026, 13.626], [-2.128, 1.672, 13.657], [-1.198, 3.291, 15.821], [-4.84, 10.258, 15.852], [-6.978, 5.591, 15.875], [-2.093, 9.09, 15.833], [-4.212, 4.529, 15.872], [1.104, 5.064, 15.95], [-7.255, 8.617, 15.89], [0.645, 7.988, 15.921], [-1.75, 6.026, 15.926], [-4.536, 7.372, 16.07], [3.7, 6.699, 16.033], [-5.89, 4.288, 18.208], [-0.076, 2.044, 18.194], [-3.016, 3.169, 18.196], [-0.96, 7.766, 18.192], [-0.599, 4.851, 18.236], [2.357, 3.765, 18.205], [-3.812, 8.936, 18.258], [-6.299, 7.192, 18.275], [1.907, 6.634, 18.243], [-4.199, 11.802, 18.285], [-3.394, 6.019, 18.294], [0.181, 6.466, 20.506], [-0.22, 9.349, 20.524], [-3.096, 10.499, 20.53], [3.033, 5.309, 20.518], [-2.275, 4.721, 20.535], [-5.156, 5.864, 20.528], [-7.993, 7.081, 20.55], [-1.842, 1.877, 20.5], [-2.648, 7.624, 20.522], [-5.541, 8.788, 20.549], [0.605, 3.613, 20.508], [0.93, 8.04, 22.784], [-3.966, 4.589, 22.847], [-6.858, 5.755, 22.81], [-0.732, 0.57, 22.792], [-1.534, 6.334, 22.79], [-4.4, 7.452, 22.79], [-7.286, 8.636, 22.827], [-1.115, 3.445, 22.802], [-1.976, 9.21, 22.803], [-4.798, 10.344, 22.857], [1.358, 5.17, 22.821]]}}, {"contact_face": "(100)", "contact_strains_percent": [3.5, -3.0], "area_angstrom2": 85.4, "formula": "Au69Cd40Se18Te21", "electron_barrier_eV": 0.05, "hole_barrier_eV": 1.04, "interface_energy_J_per_m2": 0.67, "k_mesh": [4, 2, 1], "largest_force_eV_per_angstrom": 0.037, "relaxation_settled": true, "thickest_mixed_layer_angstrom": 0.1, "contact_atoms": 69, "contact_atoms_over_3.6_angstrom_from_the_semiconductors": 46, "structure_from_the_learned_potential": {"lattice_angstrom": [[0.0, 6.324, 0.0], [-13.502, 0.0, 0.0], [-5.705, 2.587, 44.088]], "species": ["Au", "Au", "Au", "Au", "Au", "Au", "Au", "Au", "Au", "Au", "Au", "Au", "Au", "Au", "Au", "Au", "Au", "Au", "Au", "Au", "Cd", "Cd", "Te", "Te", "Te", "Cd", "Cd", "Se", "Cd", "Se", "Se", "Cd", "Te", "Te", "Te", "Cd", "Cd", "Cd", "Se", "Cd", "Se", "Cd", "Se", "Cd", "Cd", "Te", "Cd", "Te", "Cd", "Te", "Se", "Cd", "Se", "Cd", "Se", "Cd", "Cd", "Te", "Cd", "Te", "Cd", "Te", "Se", "Cd", "Se", "Cd", "Se", "Cd", "Cd", "Te", "Cd", "Te", "Cd", "Te", "Se", "Cd", "Se", "Cd", "Se", "Cd", "Cd", "Cd", "Cd", "Te", "Te", "Te", "Se", "Cd", "Se", "Cd", "Cd", "Se", "Cd", "Te", "Te", "Te", "Cd", "Cd", "Au", "Au", "Au", "Cd", "Au", "Au", "Au", "Au", "Au", "Au", "Au", "Au", "Au", "Au", "Au", "Au", "Au", "Au", "Au", "Au", "Au", "Au", "Au", "Au", "Au", "Au", "Au", "Au", "Au", "Au", "Au", "Au", "Au", "Au", "Au", "Au", "Au", "Au", "Au", "Au", "Au", "Au", "Au", "Au", "Au", "Au", "Au", "Au", "Au", "Au"], "cartesian_positions_angstrom": [[-10.932, 6.202, -17.905], [-6.924, 4.85, -17.888], [-4.205, 6.16, -17.886], [-12.311, 2.42, -17.882], [-2.862, 3.6, -17.87], [-9.598, 3.62, -17.876], [-1.491, 1.125, -17.832], [-0.199, 4.891, -17.821], [-8.258, 1.133, -17.824], [-5.549, 2.335, -17.817], [-12.945, 0.537, -15.921], [-6.351, 0.277, -15.83], [-9.038, 5.494, -15.821], [-3.636, 1.707, -15.803], [-4.843, 4.224, -15.765], [-2.273, 5.454, -15.771], [-10.161, 1.895, -15.769], [-11.626, 4.342, -15.764], [-7.516, 3.162, -15.669], [-0.728, 3.092, -15.64], [-0.166, 5.298, -13.793], [-4.429, 6.09, -13.721], [-2.017, 1.659, -13.565], [-11.444, 1.348, -13.445], [-6.788, 1.742, -13.431], [-8.986, 6.297, -13.18], [-11.296, 3.245, -11.335], [-4.468, 4.906, -11.298], [-2.335, 3.306, -11.265], [-0.033, 4.694, -11.228], [-9.012, 4.664, -11.13], [-6.648, 3.418, -11.127], [-2.251, 1.609, -9.027], [-11.245, 1.59, -9.032], [-6.754, 1.577, -9.012], [-13.497, 6.254, -9.002], [-9.022, 6.213, -8.935], [-4.482, 6.257, -8.941], [-9.008, 4.722, -6.727], [-11.272, 3.257, -6.755], [-4.501, 4.731, -6.749], [-6.752, 3.258, -6.746], [-0.003, 4.756, -6.766], [-2.239, 3.269, -6.745], [-9.002, 6.213, -4.5], [-11.252, 1.58, -4.5], [-4.501, 6.213, -4.5], [-6.751, 1.58, -4.5], [0.0, 6.213, -4.5], [-2.25, 1.58, -4.5], [-9.002, 4.744, -2.25], [-11.252, 3.273, -2.25], [-4.501, 4.744, -2.25], [-6.751, 3.273, -2.25], [0.0, 4.744, -2.25], [-2.25, 3.273, -2.25], [-9.002, 6.213, 0.0], [-11.252, 1.58, 0.0], [-4.501, 6.213, 0.0], [-6.751, 1.58, 0.0], [0.0, 6.213, 0.0], [-2.25, 1.58, 0.0], [-9.002, 4.744, 2.25], [-11.252, 3.273, 2.25], [-4.501, 4.744, 2.25], [-6.751, 3.273, 2.25], [0.0, 4.744, 2.25], [-2.25, 3.273, 2.25], [-9.002, 6.213, 4.5], [-11.252, 1.58, 4.5], [-4.501, 6.213, 4.5], [-6.751, 1.58, 4.5], [0.0, 6.213, 4.5], [-2.25, 1.58, 4.5], [-8.996, 4.732, 6.75], [-11.244, 3.253, 6.752], [-4.504, 4.755, 6.764], [-6.738, 3.262, 6.752], [0.005, 4.723, 6.726], [-2.263, 3.269, 6.747], [-8.972, 6.251, 8.945], [-13.498, 6.217, 8.935], [-4.494, 6.26, 8.994], [-2.233, 1.579, 9.005], [-11.236, 1.581, 9.024], [-6.746, 1.616, 9.042], [0.002, 4.63, 11.104], [-11.122, 3.399, 11.169], [-4.522, 4.712, 11.228], [-6.824, 3.327, 11.275], [-2.304, 3.241, 11.287], [-8.959, 4.916, 11.311], [-13.487, 6.174, 13.208], [-2.398, 1.349, 13.403], [-11.305, 1.693, 13.44], [-6.47, 1.697, 13.579], [-8.872, 6.154, 13.716], [-4.611, 5.362, 13.792], [-5.109, 3.193, 15.656], [-11.842, 3.157, 15.708], [-9.203, 4.294, 15.783], [-0.996, 1.951, 15.791], [-6.649, 5.54, 15.809], [-2.514, 4.451, 15.814], [-8.021, 1.778, 15.837], [-13.386, 5.494, 15.862], [-10.706, 0.333, 15.885], [-3.855, 0.649, 15.906], [-9.907, 2.396, 17.862], [-5.847, 1.209, 17.855], [-4.55, 4.98, 17.852], [-12.612, 1.17, 17.882], [-3.165, 2.492, 17.89], [-7.22, 3.673, 17.9], [-0.476, 3.673, 17.937], [-11.303, 4.882, 17.92], [-1.79, 6.287, 17.925], [-8.568, 6.22, 17.924], [-3.843, 0.534, 19.96], [-2.494, 4.34, 19.981], [-1.142, 1.802, 20.01], [-6.535, 5.599, 19.964], [-5.185, 3.08, 19.967], [-10.594, 0.509, 19.974], [-9.235, 4.318, 19.98], [-7.869, 1.798, 19.977], [-13.292, 5.588, 19.997], [-11.921, 3.041, 19.984], [-4.52, 4.96, 22.06], [-3.171, 2.427, 22.057], [-1.812, 6.218, 22.066], [-7.204, 3.696, 22.065], [-5.857, 1.168, 22.055], [-11.254, 4.946, 22.07], [-9.901, 2.422, 22.059], [-8.553, 6.224, 22.057], [-0.455, 3.69, 22.072], [-12.604, 1.159, 22.069], [-5.195, 3.052, 24.154], [-3.838, 0.541, 24.143], [-2.489, 4.332, 24.13], [-7.885, 1.794, 24.153], [-6.534, 5.6, 24.15], [-11.944, 3.047, 24.161], [-10.579, 0.522, 24.143], [-9.219, 4.321, 24.141], [-1.137, 1.791, 24.14], [-13.263, 5.577, 24.151]]}, "structure_relaxed_in_r2scan": {"lattice_angstrom": [[0.0, 6.324, 0.0], [-13.502, 0.0, 0.0], [-5.664, 2.597, 44.052]], "species": ["Au", "Au", "Au", "Au", "Au", "Au", "Au", "Au", "Au", "Au", "Au", "Au", "Au", "Au", "Au", "Au", "Au", "Au", "Au", "Au", "Cd", "Cd", "Te", "Te", "Te", "Cd", "Cd", "Se", "Cd", "Se", "Se", "Cd", "Te", "Te", "Te", "Cd", "Cd", "Cd", "Se", "Cd", "Se", "Cd", "Se", "Cd", "Cd", "Te", "Cd", "Te", "Cd", "Te", "Se", "Cd", "Se", "Cd", "Se", "Cd", "Cd", "Te", "Cd", "Te", "Cd", "Te", "Se", "Cd", "Se", "Cd", "Se", "Cd", "Cd", "Te", "Cd", "Te", "Cd", "Te", "Se", "Cd", "Se", "Cd", "Se", "Cd", "Cd", "Cd", "Cd", "Te", "Te", "Te", "Se", "Cd", "Se", "Cd", "Cd", "Se", "Cd", "Te", "Te", "Te", "Cd", "Cd", "Au", "Au", "Au", "Cd", "Au", "Au", "Au", "Au", "Au", "Au", "Au", "Au", "Au", "Au", "Au", "Au", "Au", "Au", "Au", "Au", "Au", "Au", "Au", "Au", "Au", "Au", "Au", "Au", "Au", "Au", "Au", "Au", "Au", "Au", "Au", "Au", "Au", "Au", "Au", "Au", "Au", "Au", "Au", "Au", "Au", "Au", "Au", "Au", "Au", "Au"], "cartesian_positions_angstrom": [[-10.932, 6.205, -17.904], [-6.962, 4.824, -17.896], [-4.198, 6.16, -17.872], [-12.313, 2.42, -17.899], [-2.887, 3.58, -17.89], [-9.632, 3.598, -17.892], [-1.502, 1.13, -17.828], [-0.221, 4.879, -17.809], [-8.262, 1.124, -17.817], [-5.568, 2.324, -17.813], [-12.935, 0.542, -15.941], [-6.364, 0.252, -15.832], [-9.034, 5.463, -15.823], [-3.608, 1.716, -15.802], [-4.839, 4.226, -15.774], [-2.275, 5.43, -15.762], [-10.129, 1.897, -15.736], [-11.623, 4.349, -15.77], [-7.49, 3.13, -15.662], [-0.7, 3.092, -15.612], [-0.174, 5.326, -13.784], [-4.394, 6.111, -13.748], [-1.995, 1.676, -13.53], [-11.448, 1.344, -13.411], [-6.781, 1.703, -13.396], [-9.0, 6.289, -13.198], [-11.288, 3.253, -11.345], [-4.468, 4.93, -11.299], [-2.35, 3.321, -11.272], [-0.034, 4.698, -11.21], [-9.01, 4.668, -11.12], [-6.644, 3.427, -11.158], [-2.253, 1.616, -9.02], [-11.252, 1.598, -9.023], [-6.756, 1.59, -9.007], [-13.501, 6.252, -9.013], [-9.025, 6.221, -8.944], [-4.489, 6.26, -8.947], [-9.006, 4.731, -6.721], [-11.269, 3.271, -6.761], [-4.5, 4.737, -6.743], [-6.753, 3.269, -6.753], [-0.002, 4.764, -6.76], [-2.237, 3.28, -6.753], [-9.002, 6.213, -4.5], [-11.252, 1.58, -4.5], [-4.501, 6.213, -4.5], [-6.751, 1.58, -4.5], [0.0, 6.213, -4.5], [-2.25, 1.58, -4.5], [-9.002, 4.744, -2.25], [-11.252, 3.273, -2.25], [-4.501, 4.744, -2.25], [-6.751, 3.273, -2.25], [0.0, 4.744, -2.25], [-2.25, 3.273, -2.25], [-9.002, 6.213, 0.0], [-11.252, 1.58, 0.0], [-4.501, 6.213, 0.0], [-6.751, 1.58, 0.0], [0.0, 6.213, 0.0], [-2.25, 1.58, 0.0], [-9.002, 4.744, 2.25], [-11.252, 3.273, 2.25], [-4.501, 4.744, 2.25], [-6.751, 3.273, 2.25], [0.0, 4.744, 2.25], [-2.25, 3.273, 2.25], [-9.002, 6.213, 4.5], [-11.252, 1.58, 4.5], [-4.501, 6.213, 4.5], [-6.751, 1.58, 4.5], [0.0, 6.213, 4.5], [-2.25, 1.58, 4.5], [-8.994, 4.737, 6.746], [-11.245, 3.265, 6.757], [-4.503, 4.759, 6.757], [-6.737, 3.272, 6.757], [0.007, 4.731, 6.719], [-2.259, 3.282, 6.751], [-8.978, 6.249, 8.955], [-13.5, 6.222, 8.946], [-4.497, 6.251, 9.003], [-2.24, 1.582, 8.99], [-11.237, 1.59, 9.014], [-6.747, 1.619, 9.033], [0.001, 4.618, 11.084], [-11.118, 3.394, 11.198], [-4.526, 4.715, 11.213], [-6.842, 3.335, 11.282], [-2.306, 3.239, 11.291], [-8.965, 4.934, 11.318], [-13.5, 6.11, 13.236], [-2.392, 1.325, 13.367], [-11.332, 1.658, 13.414], [-6.468, 1.714, 13.55], [-8.842, 6.172, 13.749], [-4.609, 5.368, 13.79], [-5.094, 3.191, 15.626], [-11.822, 3.137, 15.717], [-9.208, 4.3, 15.805], [-0.99, 1.959, 15.768], [-6.657, 5.524, 15.797], [-2.527, 4.464, 15.836], [-8.029, 1.788, 15.827], [-13.398, 5.456, 15.879], [-10.709, 0.333, 15.896], [-3.863, 0.652, 15.927], [-9.92, 2.392, 17.876], [-5.867, 1.202, 17.857], [-4.59, 4.966, 17.847], [-12.618, 1.165, 17.879], [-3.166, 2.489, 17.906], [-7.231, 3.653, 17.916], [-0.506, 3.655, 17.962], [-11.308, 4.879, 17.941], [-1.784, 6.313, 17.938], [-8.556, 6.227, 17.925], [-3.861, 0.522, 19.948], [-2.498, 4.351, 19.972], [-1.146, 1.806, 20.024], [-6.549, 5.59, 19.95], [-5.191, 3.078, 19.96], [-10.603, 0.498, 19.962], [-9.238, 4.318, 19.991], [-7.875, 1.793, 19.984], [-13.292, 5.585, 20.007], [-11.906, 3.035, 19.987], [-4.527, 4.964, 22.045], [-3.179, 2.42, 22.03], [-1.812, 6.213, 22.058], [-7.196, 3.704, 22.055], [-5.852, 1.172, 22.044], [-11.249, 4.938, 22.073], [-9.894, 2.409, 22.05], [-8.546, 6.224, 22.052], [-0.45, 3.696, 22.06], [-12.6, 1.158, 22.057], [-5.188, 3.049, 24.14], [-3.818, 0.553, 24.117], [-2.486, 4.319, 24.093], [-7.873, 1.796, 24.141], [-6.518, 5.61, 24.125], [-11.941, 3.04, 24.162], [-10.564, 0.528, 24.116], [-9.212, 4.308, 24.112], [-1.126, 1.792, 24.098], [-13.243, 5.576, 24.125]]}}], "notes_on_the_results": {"notes": ["at electron barriers under 0.14 eV the Fermi level is inside r²SCAN's own conduction band, whose electrons may hold the barrier up", "the search could add or remove atoms at the chemical potentials given, as if from a reservoir, and the interface energy includes what that gained; had the two crystals been their only source, with pure elements left over or the alloy's proportions shifted, the same cells would give 0.71 J/m², or less if those elements reacted in turn"]}, "run_times": ["structure search with the learned potential PET-MAD, 8 runs (137 to 194 atoms): 457 to 1,050 s each on 16 vCPUs (AMD EPYC, Intel Xeon).", "r²SCAN relaxation in our DFT code, 2 runs (187 to 194 atoms): 499 to 620 s each on 60 vCPUs (AMD EPYC, Intel Xeon).", "r²SCAN single point in our DFT code (194 atoms): 2,754 s on 60 vCPUs (Intel Xeon).", "r²SCAN single point in our DFT code, 3 runs (144 to 187 atoms): 183 to 698 s each on 60 vCPUs (AMD EPYC, Intel Xeon).", "r²SCAN relaxation in our DFT code, 2 runs (144 to 148 atoms): 374 to 418 s each on 16 vCPUs (AMD EPYC)."]}